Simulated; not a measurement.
{"formula": "Ti5Pd4Pt", "space_group": "P4/mmm", "property": "orbital make-up of the electronic states", "method": {"name": "r²SCAN, with Löwdin's projections of the states", "program": "our DFT code", "known_error": "In our tests on 61 crystals, our DFT code and VASP agreed within 0.05 eV on a centre and 1 point on a share nine times in ten, but another choice of orbitals often changes a share by 10 to 60% of itself, and typically moves a centre by 0.1 eV, or by 0.3 for an early metal's d and 0.7 for a metal's p."}, "notes": ["Our DFT code projects the states on free atoms' orbitals, made orthogonal by Löwdin's method, and our own script averages over energy, so counts and shares are approximate.", "A shell's centre is the mean energy of the middle 80% of its filled states, over all its element's atoms, and its marks are the means around their 10% and 90% points. Its count includes its share of the bonds, so a formally empty shell has one too.", "Energies are from the Fermi level, and states are counted down to −12 eV, or −17 for Ti 3d. A shell may have gaps between its marks, so its centre is a mean and needn't be a level. Weight in a distant band can pull a mark far out, and the centre too.", "Densities of states are of both spins, and are converged to about 5%, except beside narrow peaks and in dips. Those at the Fermi level are averaged over about 0.1 eV, so beside a steep edge they take in its tail.", "The rest of the states lies in shells that aren't named, such as most elements' outer s, or in no orbital, as between the atoms. Most metals' empty p shells aren't projected on, so their neighbours' counts and shares take in part of that weight.", "These states are calculated without spin–orbit coupling, which would split Pt 5d.", "The remaining notes are on the crystal's structure and ground state.", "r²SCAN can give a metal moments that are too large, or that the real one lacks, and can choose the wrong order."], "caution": "The crystal's structure or ground state is in some doubt; see the notes after the results.", "structure": {"cell": {"a": 2.828, "c": 19.285}, "sites": [["Ti", "1a", 0, 0, 0], ["Ti", "2g", 0, 0, 0.1998], ["Ti", "2g", 0, 0, 0.4006], ["Pd", "2h", 0.5, 0.5, 0.1002], ["Pd", "2h", 0.5, 0.5, 0.2995], ["Pt", "1d", 0.5, 0.5, 0.5]], "relaxed_in": "r²SCAN", "starting_structure": "a calculated one from the Alexandria database"}, "values": {"filled_shells": {"Ti 3d": {"electrons_per_atom": 2.8, "centre_eV": -1.87, "lower_mark_eV": -4.8, "upper_mark_eV": -0.2}, "Pd 4d": {"electrons_per_atom": 9.2, "centre_eV": -3.83, "lower_mark_eV": -5.0, "upper_mark_eV": -2.3}, "Pt 5d": {"electrons_per_atom": 8.9, "centre_eV": -4.26, "lower_mark_eV": -5.8, "upper_mark_eV": -2.4}}, "states_at_the_fermi_level_per_eV_per_atom": 0.76, "mean_states_per_eV_per_atom_in_ranges_from_the_fermi_level": {"−1.5 to 0 eV": 0.8, "−0.3 to 0 eV": 0.83, "0 to 0.3 eV": 0.75, "0 to 1.5 eV": 1.06}, "shares_at_the_fermi_level_percent": {"Ti 3d": 71, "Pd 4d": 12, "Pt 5d": 3, "the rest": 13}, "states_at_the_fermi_level_per_eV_per_atom_of_its_element": {"Ti 3d": 1.08, "Pd 4d": 0.23, "Pt 5d": 0.25}}, "ground_state": {"method": "r²SCAN", "program": "our DFT code", "energy_above_hull_meV_per_atom": 32, "magnetic_order": "antiferromagnetic", "kind_of_order_is_decided_in_this_method": false}, "notes_on_the_results": {"notes": ["Within 1.5 eV of the Fermi level the density of states, per eV and atom and averaged over about 0.1 eV, is highest (1.51) at +1.05 eV. Within 1.5 eV of the Fermi level it is lowest (0.55) at the lower end of that range.", "The remaining notes are on the crystal's structure and ground state.", "The magnetic order is undecided, since the lowest states are too close to rank with confidence."]}, "run_times": {"this_property": ["Our DFT code, r²SCAN single point with density of states (20 atoms, 507 k-points, 1,587-point k-mesh for the density of states, spin-polarised): 88 s on 16 vCPUs (AMD EPYC)."]}}